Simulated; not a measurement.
{"formula": "Ca6Ni2Cu", "space_group": "Immm", "property": "Bader charges", "method": {"name": "r²SCAN, with Bader's analysis of the density", "program": "our DFT code", "known_error": "In our tests on over 100 crystals, our DFT code's and VASP's mean charges of an element differed by 0.01 e in the median, and by about 0.3 e at most, in perchlorates, where our DFT code's match a calculation with all the electrons."}, "notes": ["Sites are numbered by element in the order of the structure's list, and are given only where an element's atoms differ by 0.05 e or more.", "A Bader charge is not an oxidation state: in a salt it's usually smaller, and in an alloy it also counts how the atoms share the space.", "Our own script averages the atoms' charges, and gives any maximum of the density on a bond between two like atoms of a non-metal or metalloid to those atoms.", "Electrons between the atoms, as in an electride, count as an atom's unless the density has a maximum there."], "structure": {"cell": {"a": 9.675, "b": 9.87, "c": 10.413}, "sites": [["Ca", "8l", 0, 0.3033, 0.22], ["Ca", "8m", 0.1935, 0, 0.176], ["Ca", "8n", 0.2919, 0.319, 0], ["Ni", "4g", 0, 0.1184, 0], ["Ni", "4i", 0, 0, 0.3904], ["Cu", "2b", 0, 0.5, 0.5], ["Cu", "2d", 0.5, 0, 0.5]], "relaxed_in": "r²SCAN", "starting_structure": "a calculated one from the Alexandria database"}, "values": {"mean_charges_e": {"Ca": 1.13, "Ni": -1.91, "Cu": -2.11}, "charges_of_unlike_sites_e": {"Ca1": 1.09, "Ca2": 1.12, "Ca3": 1.18, "Ni1": -1.85, "Ni2": -1.97, "Cu1": -2.07, "Cu2": -2.16}, "mean_basin_volumes_Å3": {"Ca": 18.9, "Ni": 35.6, "Cu": 49.9}, "electrons_outside_the_atoms_per_formula_unit": 0.85}, "ground_state": {"method": "r²SCAN", "program": "our DFT code", "energy_above_hull_meV_per_atom": 86, "magnetic_order": "none"}, "notes_on_the_results": {"notes": ["The density has maxima away from the nuclei, whose 0.85 electrons per formula unit belong to no atom.", "The basins leave out 6% of the cell, where the density is under 0.001 electrons per bohr³ or belongs to no atom."]}, "run_times": {"this_property": ["Our DFT code, r²SCAN single point with Bader charges (18 atoms, 192 k-points): 31 s on 16 vCPUs (Intel Xeon)."]}}